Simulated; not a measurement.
{"formula": "CuZn3InS5", "space_group": "P1", "property": "point defect", "of": {"defect": "Zn vacancy", "site": ["Zn", "1a", 0.9903, 0.4022, 0.7944]}, "method": {"name": "HSE06 supercell at one k-point, with the atoms held where r²SCAN left them after a search in PBEsol, and corrected for its size", "program": "VASP 6.6.1, with our DFT code for the band gap and the permittivities, and pydefect 0.10.1 for the correction", "known_error": "This sort of defect wasn't checked systematically, but donors' levels deeper than 0.1 eV were 0.3 eV from measured ones on average, and anion vacancies' 0.5 eV; it binds localised holes less deeply than our study in r²SCAN, by up to 2 eV in the widest gaps."}, "notes": ["At a charge of 0 or above, the vacancy's holes can bond the anions around it in many ways. So further starting structures brought those anions together, or moved one towards the empty site. The most promising new structures, if any, were also relaxed in r²SCAN, and count where it finds them clearly lower. A still lower one isn't ruled out.", "The remaining notes are on the crystal's structure and ground state.", "r²SCAN puts Cu's and Ag's filled d levels too high, so such a compound's gap is typically 0.6 to 1.1 eV too narrow, and can close."], "caution": "Some of these results are doubtful; see the notes after them.", "structure": {"cell": {"a": 6.321, "b": 6.658, "c": 10.172, "alpha": 109.11, "beta": 90.02, "gamma": 89.97}, "sites": [["Cu", "1a", 0, 0, 0], ["Cu", "1a", 0.4993, 0.8712, 0.3973], ["Zn", "1a", 0.0033, 0.2028, 0.4015], ["Zn", "1a", 0.4972, 0.265, 0.2067], ["Zn", "1a", 0.496, 0.4629, 0.5892], ["Zn", "1a", 0.4987, 0.6697, 0.0017], ["Zn", "1a", 0.9903, 0.4022, 0.7944], ["Zn", "1a", 0.9972, 0.7995, 0.598], ["In", "1a", 0.499, 0.0616, 0.7994], ["In", "1a", 0.9978, 0.5984, 0.1997], ["S", "1a", 0.3627, 0.9988, 0.0099], ["S", "1a", 0.3657, 0.4143, 0.7971], ["S", "1a", 0.3674, 0.7907, 0.5868], ["S", "1a", 0.3694, 0.1957, 0.3999], ["S", "1a", 0.3907, 0.6001, 0.2006], ["S", "1a", 0.8624, 0.88, 0.4077], ["S", "1a", 0.8675, 0.2478, 0.1984], ["S", "1a", 0.8677, 0.6714, 0.9895], ["S", "1a", 0.8672, 0.4698, 0.5974], ["S", "1a", 0.8913, 0.0678, 0.8014]], "relaxed_in": "r²SCAN", "starting_structure": "a calculated one from the Materials Project"}, "values": {"host_band_gap_eV": 2.18, "stable_charges": [0, -1, -2], "further_charges_may_be_stable": true, "transition_levels": [{"charges": "0/-1", "above_valence_band_eV": 0.27, "below_conduction_band_eV": 1.91}, {"charges": "-1/-2", "above_valence_band_eV": null, "below_conduction_band_eV": null}]}, "ground_state": {"method": "r²SCAN", "program": "our DFT code", "energy_above_hull_meV_per_atom": 11, "magnetic_order": "none"}, "notes_on_the_results": {"notes": ["Charges from +2 to −2 were calculated, in a supercell of 80 atoms whose images lie 12.0 Å apart. There, at one mean-value k-point, away from Γ, VASP relaxed 31 defect structures with PBEsol, and then, with r²SCAN, the best at each charge that the defect held. A relaxation stops, often at its first step in the second functional, once it is predicted to gain under 4 meV more in the first or 8 meV in the second, and that gain is counted. One that runs out of steps may have up to 50 meV left. The size correction (after Kumagai and Oba) uses a static permittivity of 8.9 to 9.6 by axis. Of three sites it is on the one that is lowest at a charge of −2, by 0.26 and 0.44 eV in PBEsol. Its other charges were started only there, and on another site its levels may differ. Of the six sites that Zn has, only three were calculated.", "VASP then ran HSE06 on five of the defect's structures and on the perfect cell, with the atoms held. Those are the states that were stable in r²SCAN or might become so, and the hybrid hasn't tested any other charge. The valence-band top is the perfect cell's highest level, moved by r²SCAN's step from its k-point to the true top, and the gap of 2.2 eV is HSE06's by our DFT code.", "A hybrid can put a charge's structures and spins in another order than r²SCAN does, and tends to favour bonds between anions. So any other one that r²SCAN had relaxed was to be repeated too, if by r²SCAN's differences of energy it would come within 0.2 eV of being stable in HSE06, within 0.5 eV at a charge that HSE06 hadn't yet run, or within 0.8 eV where it has more such bonds than r²SCAN's choice. None came so near.", "As the Fermi level rises through the gap, the defect's charge goes from 0 to −1, then −2. (0/−1) lies 0.27 eV above the valence-band top and 1.91 eV below the conduction-band bottom.", "At a charge of −2, its 4 nearest S (at first 2.33 to 2.37 Å away) move about 0.05 Å inwards. At a charge of −1, with one unpaired electron and 66% of the atoms' spin on one Cu and one S, its 4 nearest S (at first 2.33 to 2.37 Å away) move about 0.05 Å inwards. At a charge of 0, its 4 nearest S (at first 2.33 to 2.37 Å away) move by up to 0.6 Å inwards, and two S have formed a bond of 2.14 Å.", "The study in r²SCAN has these doubts, which the hybrid hasn't tested. With the Fermi level at the conduction-band bottom, Cu on Zn's site and a distant vacancy of Cu together cost 0.7 eV less, so there this vacancy may turn into such a pair.", "Separate calculations, on this crystal or similar ones, suggest that, at a charge of +1, 0 or −1, the vacancy may have a lower structure than this search found, in which an atom of another element has left its own site for the empty one. So the values that this is estimated to change most aren't given, and others may be off by some tenths of an eV. The other values and notes are for the structures that were found, which may persist behind a barrier that wasn't calculated."]}, "run_times": {"this_property": ["Our DFT code, r²SCAN single point (20 atoms, 24 k-points): 15 s on 4 vCPUs (AMD EPYC 9R45).", "Our DFT code, HSE06 single point (20 atoms, 36 k-points): 3.3 min on 32 vCPUs (AMD EPYC).", "Our DFT code, r²SCAN single point with band energies (20 atoms, 75 k-points, bands at 4 k-points): 21 s on 16 vCPUs (AMD EPYC).", "Our DFT code, r²SCAN DFPT Γ-point phonons, permittivity and Born charges with their ground state (20 atoms, 60 k-points, further k-points of its own for the field's response): 7.4 min on 16 vCPUs (AMD EPYC).", "pydefect, finite-size charge corrections, 32 runs: 1 to 4 s each on 4 vCPUs, summing to 71 s.", "Its runs, timed or not, include those on the perfect crystal, and the semilocal search for the defect's structures."]}}